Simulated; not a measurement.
{"formula": "K2(OH)Br", "space_group": "P2_1/m", "property": "point defect", "of": {"defect": "interstitial O"}, "method": {"name": "r²SCAN supercell at one k-point, searched from several starting structures in PBEsol, corrected for its size, and set against HSE06's band edges", "program": "VASP 6.6.1, with our DFT code for the band edges and the permittivity, and pydefect 0.10.1 for the correction"}, "notes": ["Charges from +2 to −2 were calculated, in a supercell of 50 atoms whose images lie 10.0 Å apart. There, at one mean-value k-point, away from Γ, VASP relaxed 17 defect structures with PBEsol, and then, with r²SCAN, the best at each charge that the defect held. A relaxation stops, often at its first step in the second functional, once it is predicted to gain under 4 meV more in the first or 8 meV in the second, and that gain is counted. One that runs out of steps may have up to 50 meV left. The size correction (after Kumagai and Oba) uses a static permittivity of 5.4 to 6.2 by axis.", "The remaining notes are on the crystal's structure and ground state.", "The gap in r²SCAN is typically 20 to 30% too narrow, by our tests."], "caution": "Some of these results are doubtful; see the notes after them.", "values": {"host_band_gap_eV": 5.17, "stable_charges": [1, 0, -1, -2], "transition_levels": [{"charges": "+1/0", "above_valence_band_eV": 0.85, "below_conduction_band_eV": 4.32}, {"charges": "0/-1", "above_valence_band_eV": 3.74, "below_conduction_band_eV": 1.44}, {"charges": "-1/-2", "above_valence_band_eV": 4.52, "below_conduction_band_eV": 0.65}], "formation_energy_with_fermi_level_at_valence_band_top_eV": {"+1": 1.04, "0": 1.89, "-1": 5.63, "-2": 10.15}, "formation_energy_with_fermi_level_in_mid_gap_eV": 1.89, "growth_for_these_energies": {"favours_the_defect": "most", "chemical_potentials_from_elements_at_0_K_eV": {"O": -1.1}, "in_equilibrium_with": ["O₂ gas at 1000 K and 1 bar"]}, "opposite_growth": {"chemical_potentials_from_elements_at_0_K_eV": {"O": -3.61}, "in_equilibrium_with": ["H₂ gas at 1000 K and 1 bar", "elemental K", "solid KOH from the Materials Project"], "adds_to_formation_energy_eV": 2.51}, "unpaired_electrons": {"+1": 1, "0": 0, "-1": 1, "-2": 0}, "capture_of_a_carrier": {"charge_before": -1, "captures": "hole", "zero_phonon_line_eV": 3.74, "relaxation_energy_eV": 3.18, "mean_phonon_energy_meV": null, "huang_rhys_factor": null, "classical_barrier_to_nonradiative_capture_eV": null, "emission_peak_if_radiative_eV": null, "emission_width_at_300_K_eV": null}}, "structure": {"cell": {"a": 6.71, "b": 4.248, "c": 8.47, "beta": 108.15}, "sites": [["K", "2e", 0.205, 0.25, 0.3818], ["K", "2e", 0.2098, 0.25, 0.966], ["O", "2e", 0.8135, 0.25, 0.8281], ["H", "2e", 0.6622, 0.25, 0.7887], ["Br", "2e", 0.6784, 0.25, 0.3]], "relaxed_in": "r²SCAN", "starting_structure": "a calculated one from the Materials Project"}, "ground_state": {"method": "r²SCAN", "program": "our DFT code", "energy_above_hull_meV_per_atom": 3, "magnetic_order": "none"}, "notes_on_the_results": {"notes": ["Aligned by the mean electrostatic potential, HSE06's valence-band top lies 0.74 eV below r²SCAN's, and its conduction-band bottom 0.17 eV above r²SCAN's, whose gap is 4.26 eV with the supercell's settings. Unless it is said below, a deep level stays put while those edges move, so its depth changes by that edge's shift.", "At a charge of −2, it has 1 H at 1.00 Å. At a charge of −1, with one unpaired electron and 93% of the atoms' spin on two O, it has 1 H at 1.00 Å. At a charge of 0, it has 1 H at 0.98 Å, and one H atom has moved 0.8 Å off its site. At a charge of +1, with one unpaired electron and 78% of the atoms' spin on two O, it has 1 H at 1.02 Å, and one H atom has moved 0.9 Å off its site.", "These energies put the crystal 3 meV per atom above its competing phases of other formulas, which is within the functional's error, so it is taken as level with them, which narrows the chemical potentials' range or fixes them. From its element at 0 K, whatever else that would form, it costs 1.10 eV less.", "At a charge of −1 the defect can capture a hole from the valence-band top, which frees 3.74 eV. The atoms then rearrange, by 19.6 amu^½ Å in mass-weighted distance, and give 3.18 eV to phonons, so the emission peaks at 0.55 eV. Of that relaxation, 0.37 eV is the correction for the cell's size, mostly for the ions' polarisation beyond it. The motion and its forces are only those within the cell. An atom moves by 1.5 Å or more, so that distance is too long if a like site lies nearer. By the forces that set off that motion, the phonons' mean energy is 24 meV, and so the Huang–Rhys factor is 134. That makes the band 0.65 eV wide at half its height in the cold, and 0.99 eV at 300 K. The two states' parabolas cross 0.02 eV up, which is the classical barrier to capture without light. Any error in HSE06's gap passes into these energies. One pair of parabolas doesn't describe so long a move, so the phonons' energy, the Huang–Rhys factor and the barrier can't be trusted. By these energies so much of what the capture frees goes to phonons that it would hardly give light, so its peak and width are only for information. The hole is taken from its band's edge, though by this method it first traps itself in this crystal, by 0.96 eV, which would lower the zero-phonon line by as much. In our tests in GaN, this method's emission peaks were 0.15 to 0.9 eV too low.", "These numbers aren't settled, and are only for information. With the Fermi level at the valence-band top, the formation energy came out at 2.71 eV at a charge of +2.", "Br₂, H₂ and O₂ are taken as no richer than at 1000 K and 1 bar, and all else is at 0 K. With the Fermi level less than 0.10 eV below the conduction-band bottom its energy is below zero, so it would form until it had pushed the Fermi level back.", "By this method, the last hole at a charge of +1 is bound hardly more deeply, if at all, than one that traps itself in the perfect crystal, which gains 0.96 eV with its self-interaction avoided. So it may belong or pass to the host, and that charge may not be stable. Each charge's spin was chosen at a k-point that splits degenerate levels, and in PBEsol unless another came close there, so a higher one may be the true one. Only its likeliest places were calculated, so a lower one may have been missed. Only the nearest neighbours are listed, so longer bonds may be left out. HSE06 often makes so wide a gap too narrow, by a few tenths of an eV or, in the widest, by over 2 eV, so levels may lie further from one edge or both than is given, and one just inside the true gap may be missed. The edges' error also passes into the formation energies of charged states, and of those with a shallow or localised carrier."], "on_the_method": {"known_error": "This sort of defect wasn't checked systematically, but donors' levels deeper than 0.1 eV were 0.4 eV from measured ones on average, and anion vacancies' 0.6 eV; formation energies were 0.5 eV off for Schottky and Frenkel pairs, nearly all in halides, and a like calculation of neutral oxygen vacancies was 0.8 eV off."}}, "run_times": {"this_property": ["Our DFT code, r²SCAN single point (10 atoms, 36 k-points): 10 s on 4 vCPUs (Intel Xeon).", "Our DFT code, HSE06 single point with band energies (10 atoms, 30 k-points, bands at 3 k-points): 43 s on 16 vCPUs (Intel Xeon).", "Our DFT code, r²SCAN single point with band energies (10 atoms, 96 k-points, bands at 4 k-points): 13 s on 4 vCPUs (Intel Xeon).", "Our DFT code, r²SCAN DFPT Γ-point phonons, permittivity and Born charges with their ground state (10 atoms, 36 k-points, further k-points of its own for the field's response): 19 s on 16 vCPUs (AMD EPYC).", "pydefect, finite-size charge corrections, 17 runs: 2 to 4 s each on 4 vCPUs, summing to 43 s.", "Its runs, timed or not, include those on the perfect crystal, and any on an element, but not those behind its hull of competing phases."]}}